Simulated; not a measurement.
{"formula": "ScPd2Zn", "space_group": "I4/mmm", "property": "plasma frequency and Fermi velocity", "method": {"name": "r²SCAN", "program": "The DFT code and BoltzTraP2 26.3.1", "known_error": "In our tests on 28 metals, its plasma frequencies missed the measured ones by 13% in the median and were mostly too high, most of all in the magnets Fe and FeSn, at 1.7 and 2.6 times the measured."}, "notes": ["BoltzTraP2 interpolated the bands from 301 irreducible k-points. The sums over the Fermi surface are at 300 K, without spin–orbit coupling. The plasma frequency is Drude's, unscreened. All electrons are taken to have one mean free path λ, which isn't calculated. Correlations that make electrons heavier are left out."], "values": {"plasma_frequency_eV": 4.95, "rms_fermi_velocity_1e5_m_per_s": 6.28, "resistivity_times_mean_free_path_1e-16_ohm_m2": 13.2, "lowest_plasma_frequency_eV": 3.6, "highest_plasma_frequency_eV": 6.89, "resistivity_times_mean_free_path_along_best_axis_1e-16_ohm_m2": 6.61, "resistivity_times_mean_free_path_along_worst_axis_1e-16_ohm_m2": 26.0}, "structure": {"cell": {"a": 4.116, "c": 7.365}, "sites": [["Sc", "2a", 0, 0, 0], ["Pd", "4d", 0, 0.5, 0.25], ["Zn", "2b", 0, 0, 0.5]], "relaxed_in": "r²SCAN", "starting_structure": "a calculated one from the Open Quantum Materials Database"}, "ground_state": {"method": "r²SCAN", "program": "dft", "energy_above_hull_meV_per_atom": 0, "magnetic_order": "none"}, "notes_on_the_results": {"notes": ["The plasma frequency is 3.60 eV in the ab plane and 6.89 along c, with a root mean square of 4.95. On their own k-mesh, these sums have 0.37 states per eV and atom at the Fermi level.", "The resistivity times λ is 26.0 × 10⁻¹⁶ Ω m² in the ab plane and 6.61 along c, with a harmonic mean of 13.2."]}, "run_times": {"this_property": ["r²SCAN single point with band energies, 3 runs (4 atoms, 800 k-points): from 9 s (bands at 114 k-points) to 12 s (bands at 320 k-points) on 4 vCPUs (AMD EPYC), summing to 32 s.", "BoltzTraP2, band interpolation and Boltzmann transport, 2 runs (4 atoms, 3 bands): 7 s (114 irreducible k-points) and 8 s (301 irreducible k-points) on 4 vCPUs (Intel Xeon).", "Together these used 3.1 vCPU-minutes."]}}